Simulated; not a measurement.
{"formula": "Ca2Pd3P", "space_group": "R-3m", "property": "Bader charges", "method": {"name": "r²SCAN, with Bader's analysis of the density", "program": "our DFT code", "known_error": "In our tests on over 100 crystals, our DFT code's and VASP's mean charges of an element differed by 0.01 e in the median, and by about 0.3 e at most, in perchlorates, where our DFT code's match a calculation with all the electrons."}, "notes": ["A Bader charge is not an oxidation state: in a salt it's usually smaller, and in an alloy it also counts how the atoms share the space.", "Our own script averages the atoms' charges, and gives any maximum of the density on a bond between two like atoms of a non-metal or metalloid to those atoms.", "Electrons between the atoms, as in an electride, count as an atom's unless the density has a maximum there."], "values": {"mean_charges_e": {"Ca": 1.35, "Pd": -0.67, "P": -0.68}, "mean_basin_volumes_Å3": {"Ca": 13.1, "Pd": 20.6, "P": 19.4}}, "structure": {"cell": {"a": 5.522, "c": 12.219}, "sites": [["Ca", "6c", 0, 0, 0.373], ["Pd", "9d", 0.5, 0, 0.5], ["P", "3a", 0, 0, 0]], "relaxed_in": "r²SCAN", "starting_structure": "a calculated one from the Alexandria database"}, "ground_state": {"method": "r²SCAN", "program": "our DFT code", "energy_above_hull_meV_per_atom": 114, "magnetic_order": "none"}, "run_times": {"this_property": ["Our DFT code, r²SCAN single point with Bader charges (6 atoms, 1,024 k-points): 13 s on 4 vCPUs (AMD EPYC)."]}}